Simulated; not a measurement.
{"material": "amorphous SiO₂/largely crystalline HfO₂ with an oxide layer of 75% Ta and 25% Lu", "family": "dipole layers between amorphous silica and largely crystalline hafnia", "design": {"dopant": "Lu", "codopant": "Ta", "share": 75}, "added_cations_1e14_per_cm2": {"Lu": 1.81, "Ta": 5.44}, "method": "Learned potentials made this structure. NEP89 quenched the two films, and PET-MAD relaxed them, and then, with every mass set to 25 u, melted the middle of the stack at 5000 K, held it at 3200 K for 4.5 ps, cooled it to 1400 K in 9 ps and then to 100 K, and relaxed it. r²SCAN at 500 eV (PAW, Γ point, dipole correction) then relaxed it for up to 12 steps, towards 0.12 eV/Å. Atoms tagged 0 stayed where the potentials put them, and those tagged 2 moved as one body. The undoped stacks' and crystalline oxides' values were calculated beforehand in the DFT code, with the same PAW files. A threshold shift is the vacuum step of a blank, which is the same stack with a layer of HfO₂, less this stack's.", "check_against_measurements": "This method missed its check: for six elements, differences between mean shifts were 0.32 V off, where 0.25 was allowed and predicting no change gives 0.44. That supports a large change's direction, and not its size. The other quantities are unchecked. No measured shift was compared for Lu.", "limits": "There is no silicon channel, gate metal or fixed charge, and the layer was put at the interface by hand. The potentials have no explicit long-range electrostatics. PET-MAD's energies favour large dipoles more than r²SCAN's do, so it probably exaggerates differences between layers. The slab's free faces can set its gap. The melt's height is fixed by an assumed volume for each oxide, which the added thickness mostly repeats.", "note": "This is one small glass. Its step scatters from glass to glass by 0.6 to 1.2 V, depending on the layer, so only the mean of many is a prediction. A state's shares are as the DFT code divides it among the atoms, and another division would give other shares.", "zero_of_the_shifts": "The blank only adds HfO₂ to HfO₂, which should shift nothing, yet its vacuum step lies 0.26 ± 0.05 V from that of the stack with no layer, for an unknown cause. So the zero of these shifts is unsure by about that much, and those from the blank were mostly more negative than the measured ones.", "threshold_shift_of_all_cells_V": {"mean": 0.035, "standard_error": 0.078, "cells": 127, "mean_from_the_stack_with_no_layer": 0.296}, "r2SCAN": {"vacuum_step_hafnia_less_silica_eV": -2.656, "slab_gap_eV": 3.09, "highest_filled_state_shares": {"O": 0.9, "Si": 0.03, "Hf": 0.0, "Lu": 0.07, "Ta": 0.01}, "lowest_empty_state_shares": {"O": 0.36, "Si": 0.0, "Hf": 0.14, "Lu": 0.01, "Ta": 0.49}, "threshold_shift_V": 1.427, "largest_force_left_eV_per_angstrom": 1.515, "dopants": {"Lu": {"effective_coordination_number": 4.65, "oxygen_bond_angstrom": 2.183, "share_of_its_oxygens_on_Si": 0.36, "share_of_its_oxygens_on_Hf": 0.36}, "Ta": {"effective_coordination_number": 4.53, "oxygen_bond_angstrom": 1.915, "share_of_its_oxygens_on_Si": 0.23, "share_of_its_oxygens_on_Hf": 0.58}}, "Si_O_Si_bridges": 43, "oxygens_on_one_Si": 10, "O_O_bonds": 0}, "structure_from_the_learned_potentials": {"cell_angstrom": [10.5, 10.5, 30.0], "elements": "O Si O O Si Si O O O O O Si O Si O Si O O Si O O O O Si Si O Si O Si O Si O O O Si Si O O Si O O O Si O Si O Si Si Si O O O Si Si O O O Si O O O O O O O Si O O O O O O O O O Hf Hf O O O O O O O O Hf O O O O O O O Hf O O O O O O Hf Hf O O O O Hf O Hf Hf O O O Hf Hf O O O O Hf O O O Hf O Hf O O O Hf Hf Hf O Hf O Hf O Hf Hf Hf Hf O O Hf Lu O O O Ta Ta Ta O O O O O Ta O O Lu O O O Ta O O O O O Ta", "tags": "10000011001001100010110110111100101010111001000100110000111000100000101021221112222212211222121221111221111112211112122111212222222222111122111111111111111111111111111111", "positions_angstrom": [[8.62, 9.302, 9.828], [5.124, 1.172, 6.417], [5.323, 3.706, 8.755], [8.865, 1.651, 6.12], [7.66, 2.62, 6.639], [10.136, 1.412, 7.09], [8.156, 3.03, 12.391], [4.467, 0.455, 10.368], [8.237, 4.099, 6.387], [4.528, 6.225, 8.761], [7.574, 0.562, 12.242], [8.641, 9.618, 8.247], [7.549, 8.554, 5.396], [3.352, 2.543, 13.51], [2.664, 2.939, 12.105], [0.167, 6.698, 8.781], [8.772, 8.165, 7.545], [3.753, 8.69, 9.222], [3.21, 10.162, 9.599], [9.89, 0.076, 7.969], [0.692, 3.614, 10.444], [6.532, 4.992, 11.529], [0.75, 8.021, 7.985], [1.465, 9.323, 11.974], [0.849, 0.901, 14.052], [2.434, 0.303, 8.281], [9.26, 8.298, 10.971], [8.201, 7.698, 11.975], [2.069, 4.096, 11.146], [3.219, 4.312, 10.056], [5.025, 7.752, 8.806], [9.002, 6.321, 5.577], [6.401, 2.32, 10.564], [10.246, 2.674, 8.119], [8.86, 1.576, 12.112], [6.013, 2.256, 8.952], [10.106, 1.423, 13.138], [3.163, 4.462, 7.358], [9.88, 2.961, 9.74], [1.877, 5.428, 12.042], [4.108, 3.765, 14.276], [3.552, 1.296, 6.037], [1.809, 5.321, 7.056], [1.624, 10.169, 13.347], [9.44, 5.14, 6.605], [1.423, 5.681, 8.609], [2.34, 0.419, 6.671], [2.64, 6.601, 12.878], [8.935, 7.883, 5.937], [7.305, 10.165, 7.523], [2.041, 10.139, 10.707], [1.926, 6.75, 14.347], [4.047, 4.688, 8.75], [1.264, 8.144, 6.436], [5.156, 1.198, 8.055], [0.493, 4.634, 6.335], [6.086, 7.858, 9.972], [7.401, 3.744, 11.132], [8.589, 3.949, 10.008], [9.471, 5.82, 8.083], [0.996, 1.225, 6.266], [10.416, 8.448, 5.532], [2.353, 7.979, 12.082], [2.024, 6.709, 6.189], [6.22, 2.295, 5.927], [6.49, 9.203, 6.474], [7.465, 2.416, 8.243], [5.609, 8.139, 7.33], [10.172, 7.136, 10.225], [2.268, 9.375, 6.149], [9.488, 1.61, 10.589], [5.518, 10.246, 5.74], [4.388, 5.043, 24.554], [0.129, 0.44, 15.431], [6.872, 10.292, 22.787], [8.347, 3.292, 24.174], [9.231, 6.703, 20.569], [5.424, 8.569, 20.872], [10.379, 9.143, 11.798], [1.622, 3.289, 22.788], [4.39, 8.541, 24.551], [6.869, 3.293, 22.791], [9.594, 3.301, 22.586], [4.39, 1.542, 24.551], [4.053, 6.006, 16.183], [5.757, 5.043, 23.081], [4.347, 10.294, 22.594], [5.546, 3.33, 18.936], [3.009, 5.081, 20.749], [1.622, 6.789, 22.79], [1.948, 1.537, 24.601], [9.642, 1.544, 24.54], [2.14, 10.262, 19.201], [0.508, 5.039, 23.073], [0.232, 1.583, 20.698], [7.202, 8.543, 24.602], [1.947, 5.037, 24.603], [6.605, 8.269, 17.276], [2.768, 3.465, 18.865], [5.471, 1.444, 20.726], [6.918, 1.779, 18.977], [0.512, 8.538, 23.071], [4.343, 6.794, 22.596], [5.497, 4.983, 20.987], [10.498, 6.677, 19.004], [0.274, 5.063, 20.958], [1.598, 1.807, 18.923], [8.165, 4.986, 20.82], [2.36, 7.011, 16.198], [0.512, 1.538, 23.07], [7.202, 1.541, 24.601], [0.18, 3.707, 18.835], [1.568, 8.702, 17.284], [9.054, 10.204, 20.458], [4.137, 3.262, 20.45], [1.948, 8.54, 24.602], [8.549, 9.332, 15.678], [6.871, 6.792, 22.792], [1.624, 10.29, 22.785], [1.626, 5.119, 19.228], [8.798, 6.527, 16.076], [2.815, 8.526, 20.819], [9.64, 5.044, 24.547], [9.475, 3.323, 20.427], [9.642, 8.541, 24.542], [8.348, 6.79, 24.175], [4.342, 3.297, 22.596], [9.595, 6.793, 22.586], [7.2, 5.042, 24.604], [3.093, 3.288, 24.18], [8.348, 10.29, 24.172], [5.759, 1.541, 23.08], [9.598, 10.293, 22.586], [3.094, 10.288, 24.178], [0.036, 8.584, 20.944], [6.679, 5.026, 19.377], [9.81, 9.632, 18.631], [3.986, 6.852, 20.544], [3.094, 6.788, 24.18], [5.76, 8.542, 23.079], [3.899, 10.306, 20.539], [5.401, 6.725, 19.096], [2.955, 1.612, 20.613], [1.252, 8.419, 19.322], [6.208, 7.14, 11.908], [8.089, 3.609, 18.716], [4.238, 6.325, 13.072], [8.026, 8.388, 20.655], [6.6, 8.346, 19.217], [7.528, 7.778, 15.724], [9.466, 0.175, 16.924], [6.376, 7.043, 14.418], [6.437, 4.708, 15.834], [2.071, 1.956, 14.361], [5.465, 9.293, 12.423], [7.889, 6.652, 18.88], [5.118, 5.341, 14.827], [2.861, 1.161, 17.217], [8.23, 1.647, 20.472], [9.613, 5.266, 17.475], [3.682, 8.784, 15.966], [7.198, 10.195, 19.297], [0.069, 1.429, 17.754], [5.631, 0.474, 11.924], [7.912, 1.15, 17.269], [4.648, 9.696, 18.67], [4.548, 1.445, 13.147], [1.187, 5.56, 17.086], [2.633, 6.912, 18.926], [3.203, 9.871, 17.355]]}, "structure_after_r2SCAN": {"cell_angstrom": [10.5, 10.5, 30.0], "elements": "O Si O O Si Si O O O O O Si O Si O Si O O Si O O O O Si Si O Si O Si O Si O O O Si Si O O Si O O O Si O Si O Si Si Si O O O Si Si O O O Si O O O O O O O Si O O O O O O O O O Hf Hf O O O O O O O O Hf O O O O O O O Hf O O O O O O Hf Hf O O O O Hf O Hf Hf O O O Hf Hf O O O O Hf O O O Hf O Hf O O O Hf Hf Hf O Hf O Hf O Hf Hf Hf Hf O O Hf Lu O O O Ta Ta Ta O O O O O Ta O O Lu O O O Ta O O O O O Ta", "tags": "10000011001001100010110110111100101010111001000100110000111000100000101021221112222212211222121221111221111112211112122111212222222222111122111111111111111111111111111111", "positions_angstrom": [[8.596, 9.267, 9.833], [5.124, 1.172, 6.417], [5.323, 3.706, 8.755], [8.865, 1.651, 6.12], [7.66, 2.62, 6.639], [10.136, 1.412, 7.09], [8.15, 2.844, 12.408], [4.456, 0.366, 10.378], [8.237, 4.099, 6.387], [4.528, 6.225, 8.761], [7.571, 0.366, 12.164], [8.641, 9.618, 8.247], [7.549, 8.554, 5.396], [3.403, 2.346, 13.371], [2.799, 2.798, 11.963], [0.167, 6.698, 8.781], [8.772, 8.165, 7.545], [3.753, 8.69, 9.222], [3.172, 10.136, 9.59], [9.89, 0.076, 7.969], [0.721, 3.394, 10.419], [6.525, 4.826, 11.602], [0.75, 8.021, 7.985], [1.436, 9.208, 11.92], [0.849, 0.781, 13.94], [2.434, 0.303, 8.281], [9.21, 8.246, 10.966], [8.152, 7.637, 12.001], [2.08, 3.933, 11.068], [3.221, 4.286, 10.031], [5.025, 7.752, 8.806], [9.002, 6.321, 5.577], [6.407, 2.257, 10.558], [10.246, 2.674, 8.119], [8.832, 1.4, 12.029], [6.013, 2.256, 8.952], [10.096, 1.217, 13.019], [3.163, 4.462, 7.358], [9.861, 2.869, 9.724], [1.768, 5.237, 11.943], [4.279, 3.5, 14.145], [3.552, 1.296, 6.037], [1.809, 5.321, 7.056], [1.62, 9.992, 13.341], [9.44, 5.14, 6.605], [1.423, 5.681, 8.609], [2.34, 0.419, 6.671], [2.501, 6.452, 12.712], [8.935, 7.883, 5.937], [7.305, 10.165, 7.523], [2.003, 10.102, 10.703], [1.6, 6.64, 14.054], [4.047, 4.688, 8.75], [1.264, 8.144, 6.436], [5.156, 1.198, 8.055], [0.493, 4.634, 6.335], [6.098, 7.855, 9.962], [7.403, 3.594, 11.159], [8.613, 3.881, 10.079], [9.471, 5.82, 8.083], [0.996, 1.225, 6.266], [10.416, 8.448, 5.532], [2.302, 7.837, 11.891], [2.024, 6.709, 6.189], [6.22, 2.295, 5.927], [6.49, 9.203, 6.474], [7.465, 2.416, 8.243], [5.609, 8.139, 7.33], [10.124, 7.096, 10.223], [2.268, 9.375, 6.149], [9.426, 1.496, 10.508], [5.518, 10.246, 5.74], [4.155, 4.663, 23.921], [0.14, 0.427, 15.372], [6.64, 9.912, 22.153], [8.114, 2.912, 23.54], [9.006, 6.265, 19.944], [5.241, 8.196, 20.228], [10.342, 9.065, 11.805], [1.39, 2.909, 22.154], [4.157, 8.161, 23.917], [6.637, 2.913, 22.157], [9.362, 2.921, 21.953], [4.158, 1.162, 23.918], [3.854, 5.708, 15.789], [5.525, 4.663, 22.448], [4.115, 9.914, 21.96], [5.297, 2.872, 18.285], [2.807, 4.736, 20.159], [1.39, 6.409, 22.156], [1.715, 1.157, 23.968], [9.41, 1.164, 23.906], [1.878, 9.889, 18.651], [0.276, 4.66, 22.439], [0.017, 1.201, 20.263], [6.969, 8.164, 23.968], [1.714, 4.657, 23.969], [6.713, 8.06, 16.688], [2.555, 3.098, 18.292], [5.227, 1.073, 20.152], [6.678, 1.354, 18.378], [0.279, 8.158, 22.437], [4.111, 6.414, 21.962], [5.309, 4.639, 20.239], [10.315, 6.259, 18.411], [0.049, 4.665, 20.347], [1.353, 1.438, 18.393], [7.946, 4.561, 20.054], [2.128, 6.656, 15.876], [0.28, 1.158, 22.436], [6.97, 1.161, 23.967], [-0.003, 3.295, 18.228], [1.344, 8.376, 16.738], [8.921, 9.882, 19.808], [3.939, 2.909, 19.823], [1.715, 8.16, 23.968], [8.622, 9.1, 14.973], [6.639, 6.412, 22.158], [1.392, 9.91, 22.151], [1.412, 4.724, 18.673], [8.894, 6.331, 15.554], [2.637, 8.121, 20.179], [9.408, 4.665, 23.913], [9.216, 2.891, 19.788], [9.41, 8.161, 23.908], [8.116, 6.41, 23.541], [4.11, 2.918, 21.962], [9.362, 6.413, 21.952], [6.968, 4.662, 23.971], [2.86, 2.908, 23.546], [8.116, 9.911, 23.538], [5.527, 1.162, 22.446], [9.366, 9.913, 21.952], [2.862, 9.908, 23.544], [-0.153, 8.225, 20.344], [6.429, 4.62, 18.477], [9.507, 8.969, 17.974], [3.841, 6.474, 19.882], [2.862, 6.408, 23.546], [5.528, 8.163, 22.446], [3.666, 9.95, 19.93], [5.224, 6.44, 18.387], [2.708, 1.262, 20.002], [1.032, 8.015, 18.75], [6.167, 6.955, 11.813], [7.873, 3.126, 18.049], [4.073, 6.147, 13.024], [7.867, 7.997, 20.088], [6.526, 7.948, 18.634], [7.625, 7.544, 15.144], [9.205, -0.207, 16.482], [6.389, 6.608, 14.051], [6.307, 4.796, 16.191], [2.044, 1.88, 14.162], [5.45, 9.082, 12.438], [7.718, 6.295, 18.261], [5.151, 5.114, 14.667], [2.416, 0.876, 16.667], [7.975, 1.271, 19.909], [9.431, 4.828, 16.847], [3.525, 8.465, 15.514], [7.048, 9.821, 18.756], [-0.572, 0.885, 17.906], [5.63, 0.248, 11.89], [7.585, 0.705, 16.617], [4.415, 9.56, 18.048], [4.535, 1.178, 13.126], [1.001, 5.09, 16.53], [2.434, 6.516, 18.276], [2.932, 9.596, 16.8]]}, "run_times": ["melt and quench of 2 cells with the learned potential PET-MAD, 64 runs (170 atoms): 3,289 to 6,056 s each on 4 vCPUs (AMD EPYC, Intel Xeon).", "r²SCAN relaxation, 127 runs (170 atoms): 133 to 1,243 s each on 16 vCPUs (AMD EPYC, Intel Xeon).", "HSE06 single point, 4 runs (170 atoms): 658 to 1,104 s each on 16 vCPUs (AMD EPYC, Intel Xeon)."]}